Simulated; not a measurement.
{"formula": "ZrTaAlC", "space_group": "P-6m2", "property": "orbital make-up of the electronic states", "method": {"name": "r²SCAN, with Löwdin's projections of the states", "program": "our DFT code", "known_error": "In our tests on 61 crystals, our DFT code and VASP agreed within 0.05 eV on a centre and 1 point on a share nine times in ten, but another choice of orbitals often changes a share by 10 to 60% of itself, and typically moves a centre by 0.1 eV, or by 0.3 for an early metal's d and 0.7 for a metal's p."}, "notes": ["Our DFT code projects the states on free atoms' orbitals, made orthogonal by Löwdin's method, and our own script averages over energy, so counts and shares are approximate.", "A shell's centre is the mean energy of the middle 80% of its filled states, over all its element's atoms, and its marks are the means around their 10% and 90% points. Its count includes its share of the bonds, so a formally empty shell has one too.", "Energies are from the Fermi level, and states are counted down to −17 eV. A shell may have gaps between its marks, so its centre is a mean and needn't be a level. Weight in a distant band can pull a mark far out, and the centre too.", "Densities of states are of both spins, and are converged to about 5%, except beside narrow peaks and in dips. Those at the Fermi level are averaged over about 0.1 eV, so beside a steep edge they take in its tail.", "The rest of the states lies in shells that aren't named, such as most elements' outer s, or in no orbital, as between the atoms. Most metals' empty p shells aren't projected on, so their neighbours' counts and shares take in part of that weight.", "These states are calculated without spin–orbit coupling, which would split Ta 5d."], "values": {"filled_shells": {"Zr 4d": {"electrons_per_atom": 3.0, "centre_eV": -2.74, "lower_mark_eV": null, "upper_mark_eV": -0.6}, "Ta 5d": {"electrons_per_atom": 3.9, "centre_eV": -3.26, "lower_mark_eV": null, "upper_mark_eV": -0.9}, "Al 3p": {"electrons_per_atom": 2.2, "centre_eV": -2.78, "lower_mark_eV": -6.5, "upper_mark_eV": -0.9}, "C 2p": {"electrons_per_atom": 3.2, "centre_eV": -4.25, "lower_mark_eV": -5.9, "upper_mark_eV": -2.8}}, "states_at_the_fermi_level_per_eV_per_atom": 0.4, "mean_states_per_eV_per_atom_in_ranges_from_the_fermi_level": {"−1.5 to 0 eV": 0.42, "−0.3 to 0 eV": 0.28, "0 to 0.3 eV": 0.41, "0 to 1.5 eV": 0.4}, "shares_at_the_fermi_level_percent": {"Zr 4d": 53, "Ta 5d": 26, "Al 3p": 11, "C 2p": 4, "the rest": 7}, "states_at_the_fermi_level_per_eV_per_atom_of_its_element": {"Zr 4d": 0.84, "Ta 5d": 0.41, "Al 3p": 0.18, "C 2p": 0.058}}, "structure": {"cell": {"a": 3.181, "c": 14.255}, "sites": [["Zr", "2g", 0, 0, 0.3323], ["Ta", "2h", "1/3", "2/3", 0.1538], ["Al", "1a", 0, 0, 0], ["Al", "1d", "1/3", "2/3", 0.5], ["C", "2i", "2/3", "1/3", 0.2376]], "relaxed_in": "r²SCAN", "starting_structure": "a calculated one from the Open Quantum Materials Database"}, "ground_state": {"method": "r²SCAN", "program": "our DFT code", "energy_above_hull_meV_per_atom": 71, "magnetic_order": "none"}, "notes_on_the_results": {"notes": ["Part of Zr 4d lies far down, among the s bands, which pull its lower mark down to −7.4 eV, so that isn't given as a value.", "Part of Ta 5d lies far down, among the s bands, which pull its lower mark down to −7.7 eV, so that isn't given as a value.", "Within 1.5 eV of the Fermi level the density of states, per eV and atom and averaged over about 0.1 eV, is highest (0.67) at −0.90 eV. It stays above half of that from −2.63 to −0.63 eV, which reaches beyond those 1.5 eV. Within 1.5 eV of the Fermi level it is lowest (0.21) at −0.35 eV."]}, "run_times": {"this_property": ["Our DFT code, r²SCAN single point with density of states (8 atoms, 507 k-points, 2,880-point k-mesh for the density of states): 62 s on 4 vCPUs (Intel Xeon)."]}}